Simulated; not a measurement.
{"material": "amorphous Ta₂O₅", "defect": "Mo in place of Ta", "method": "These results are calculated by density functional theory, in the hybrid HSE06 unless a key names another functional. The film is modelled by 6 periodic cells, with no surface, which were chosen from 8 for a low energy and a wide gap. First the learned potential PET-MAD-S 1.6 quenched them from the melt at about 70 K/ps, with springs to keep hot anions from pairing. r²SCAN then aged each by keeping whichever of over 100 local disturbances lowered it, and r²SCAN+rVV10 relaxed it to zero stress. Plain r²SCAN then relaxed its atoms once more. Each site is a random Ta atom of a cell. The film only relaxes about the defect, and isn't melted or annealed with it, so an impurity that was there during growth may be bonded otherwise. Our plane-wave PAW DFT code relaxed each charge at fixed volume and spin, first in r²SCAN (500 eV) from distorted starts and from the neighbouring charges' structures, and then in HSE06 (450 eV) from the best of those, at Γ. Spin–orbit coupling and zero-point motion are left out. Charged cells have Kumagai and Oba's correction, and vertical levels that of Gake et al., both in our own code, with the film's dielectric constants from perturbation theory in r²SCAN, at Γ in one to three of its cells.", "known_error": "In our tests, mostly on vacancies, H and main-group guests in oxides and nitrides, a site's thermodynamic level in HSE06 moved by 0.05 eV in VASP at the same structures (root mean square), by 0.2 in a cell four times as large, and by 0.2 with 60% more starts, which moved a mean of six sites by 0.1. Most hardly moved, and a few by 1 eV or more. Those starts moved HSE06's vertical levels by 0.4 eV, and formation energies in both HSE06 and r²SCAN by 0.2, apart from two sites in Si₃N₄. Where we compared them, HSE06's gaps of such cells lay from about 1.5 eV under measured ones (SiO₂ and AlN) to about 1 over (Nb₂O₅), so whether a level near an edge is in a real film's gap isn't settled.", "check_against_measurements": "In HSE06, eleven vertical levels in amorphous oxides were 0.9 eV from measured absorption, photoemission and detrapping energies (root mean square), which misses our bar of 0.6, though an absorption also has the attraction that these leave out. The error in a change was 1.2 eV, against 2.1 for predicting none. HSE06's thermodynamic levels in two silicate glasses failed against redox potentials in melts: under 80% of pairs were in order, and changes were worse than predicting none. A melt compensates each charge and these cells don't, and the errors follow the defect's charge, by about 1 eV for each unit.", "definitions": "A level is the Fermi level at which two relaxed charges are equal in energy, whatever barrier lies between them. A vertical level keeps the atoms of its first charge, and has no attraction between electron and hole. Each method's edges are its own highest filled and lowest empty levels of the same cell with nothing added. They can be tail states, and they and the film's own traps can lie on the miscoordinated atoms that a fast quench leaves. U is the level at which a charge gains an electron less that at which it loses one. It is given only at sites where every carrier is on or beside the defect, and the spin on the Mo changes in both steps with no bond between anions made or broken, so its mean needn't be the difference of the mean levels. A carrier counts as spread if under about half of it lies in a sphere of 15 atoms' volume. So small a cell can't hold a shallow, hydrogen-like state. A state with no unpaired electron is spin-restricted. Each method has its own state of each charge, which is the lowest that it found, except that one with a spread carrier has to be 0.7 eV lower to count, and one with a carrier trapped elsewhere 0.5 eV. Charges that weren't tried can be lower, as the film itself can trap further carriers. A bond is any contact within 0.45 Å of the covalent radii's sum that no third atom bridges at over 80°. Formation energies have the Fermi level at the method's own valence edge, and exchange atoms with bcc Mo and bcc Ta. They leave out what the glass itself gained, where undoing the defect shows a gain. If the Mo held all the change, its formal valence would be the charge plus 5. An atom's spin or share is that in its Voronoi cell.", "charges_tried": ["+1", "0", "−1", "−2"], "site": "4 of 6", "place_angstrom": [2.96, 10.22, 8.42], "bonds_of_the_Ta_that_was_there_in_r2scan": "O at 1.81, O at 1.90, O at 1.92, O at 1.99, O at 2.00 Å", "the_host_cells_atoms_by_number_of_bonds_in_r2scan": {"O": {"2": 60, "3": 15}, "Ta": {"4": 1, "5": 14, "6": 14, "7": 1}}, "structure_before_relaxing_made_from_the_r2scan_host": {"lattice_angstrom": [[11.385, -0.149, 0.019], [-0.15, 11.592, -0.033], [0.018, -0.032, 11.585]], "positions_angstrom": {"O1": [10.08, 2.67, 7.03], "O2": [6.6, 0.81, 3.03], "O3": [1.36, 6.99, 7.25], "O4": [3.78, 0.42, 7.86], "O5": [0.48, 7.33, 9.8], "O6": [8.26, 4.22, 11.68], "O7": [0.49, 2.14, 9.58], "O8": [6.89, 9.37, 9.47], "O9": [7.6, 3.61, 7.08], "O10": [2.51, 10.36, 0.51], "O11": [4.69, 9.65, 7.81], "O12": [7.02, 8.35, 1.96], "O13": [11.04, 9.82, 5.12], "O14": [7.84, -1.3, 3.63], "O15": [6.18, 9.3, 5.57], "O16": [6.3, 3.47, 1.63], "O17": [4.39, 12.11, 4.33], "O18": [3.3, 6.65, 11.03], "O19": [7.62, 5.57, 5.23], "O20": [2.9, 8.93, 9.8], "O21": [3.16, 3.26, 3.51], "O22": [10.96, 4.2, 2.57], "O23": [5.86, 11.61, 6.14], "O24": [5.0, 9.76, 3.15], "O25": [5.49, 5.91, 6.39], "O26": [0.71, 3.21, 4.6], "O27": [2.99, 5.38, 8.45], "O28": [10.39, 6.23, 0.28], "O29": [1.05, 8.03, 0.74], "O30": [7.23, 1.32, 10.94], "O31": [9.91, 0.61, 10.91], "O32": [1.83, 5.92, 3.08], "O33": [3.13, 7.97, 2.15], "O34": [2.7, 1.44, 5.53], "O35": [10.83, 11.57, 8.2], "O36": [8.93, 3.02, 9.53], "O37": [5.44, 6.15, 1.56], "O38": [9.92, 4.56, 5.12], "O39": [10.57, 9.06, 7.38], "O40": [4.81, 8.71, 12.05], "O41": [4.74, -0.13, -0.85], "O42": [8.76, 2.34, 4.22], "O43": [1.4, 4.73, 10.34], "O44": [5.26, 4.44, 10.68], "O45": [5.44, 7.28, 4.06], "O46": [7.19, 8.03, 7.38], "O47": [10.53, 6.99, 5.65], "O48": [8.61, 5.39, 2.57], "O49": [8.7, 2.24, 1.59], "O50": [7.46, 10.57, 0.38], "O51": [10.63, 3.26, 0.09], "O52": [1.69, 3.47, 1.33], "O53": [5.51, 6.9, 9.08], "O54": [4.97, 2.94, 6.67], "O55": [10.93, 4.89, 8.23], "O56": [8.29, 5.77, 8.56], "O57": [1.56, 8.15, 4.63], "O58": [6.59, 11.63, 8.61], "O59": [1.82, 9.71, 7.11], "O60": [1.99, 11.42, 9.68], "O61": [3.05, 2.33, 10.8], "O62": [9.18, 7.98, 10.01], "O63": [1.12, 0.97, 0.16], "O64": [9.67, 8.7, 1.1], "O65": [7.14, 6.5, 11.04], "O66": [0.72, 9.73, 2.76], "O67": [3.63, 1.03, 1.75], "O68": [6.24, 3.42, 4.28], "O69": [1.26, 0.86, 3.19], "O70": [10.63, 0.6, 5.22], "O71": [8.32, 10.63, 6.8], "O72": [10.82, 6.96, 3.08], "O73": [11.19, 9.85, 10.6], "O74": [8.25, 7.74, 4.51], "O75": [9.77, 11.05, 2.4], "Ta76": [10.14, 10.75, 6.67], "Ta77": [4.39, 1.2, 6.33], "Ta78": [9.17, 4.08, 8.09], "Ta79": [6.02, 10.81, 4.24], "Ta80": [3.07, 0.58, 0.01], "Ta81": [1.41, 4.15, 3.03], "Ta82": [7.3, 2.46, 2.95], "Ta83": [11.18, 10.98, 3.55], "Ta84": [1.27, 3.03, 11.06], "Ta85": [6.26, 4.25, 5.96], "Ta86": [4.24, 5.78, 9.75], "Ta87": [8.92, 2.14, 11.29], "Ta88": [6.42, 4.98, 0.48], "Ta89": [9.8, 4.78, 1.17], "Ta90": [3.02, 1.44, 3.56], "Ta91": [6.43, 11.18, 10.41], "Ta92": [1.08, 5.91, 8.8], "Ta93": [5.16, 7.96, 2.25], "Ta94": [10.33, 2.7, 5.2], "Ta95": [8.29, 9.75, 1.81], "Ta96": [1.19, 7.81, 2.8], "Ta97": [0.49, 8.29, 6.22], "Ta98": [10.72, 8.1, 11.14], "Ta99": [6.54, 9.98, 7.49], "Ta100": [7.51, 7.32, 9.38], "Ta101": [2.94, 8.55, 11.71], "Ta102": [0.22, 0.26, 10.04], "Ta103": [6.63, 7.31, 5.51], "Ta104": [9.4, 6.22, 4.26], "Mo105": [2.96, 10.22, 8.42]}}, "gap_in_hse06_ev": 5.05, "gap_in_r2scan_ev": 3.94, "levels": [{"charges": "+1/0", "above_valence_edge_in_hse06_ev": 3.13, "below_conduction_edge_in_hse06_ev": 1.92, "above_valence_edge_in_r2scan_ev": 2.54}, {"charges": "0/−1", "above_valence_edge_in_hse06_ev": 4.2, "below_conduction_edge_in_hse06_ev": 0.86, "above_valence_edge_in_r2scan_ev": 3.48}, {"charges": "−1/−2", "above_valence_edge_in_hse06_ev": 4.26, "below_conduction_edge_in_hse06_ev": 0.79, "above_valence_edge_in_r2scan_ev": 3.52}], "vertical_levels": [{"from_charge": "+1", "to_charge": "0", "above_valence_edge_in_hse06_ev": 4.28, "below_conduction_edge_in_hse06_ev": 0.77}, {"from_charge": "0", "to_charge": "+1", "above_valence_edge_in_hse06_ev": 1.96, "below_conduction_edge_in_hse06_ev": 3.09}, {"from_charge": "0", "to_charge": "−1", "above_valence_edge_in_hse06_ev": 5.06, "below_conduction_edge_in_hse06_ev": -0.01, "notes_on_hse06": ["Here it lies within the conduction band."]}, {"from_charge": "−1", "to_charge": "0", "above_valence_edge_in_hse06_ev": 2.9, "below_conduction_edge_in_hse06_ev": 2.15}, {"from_charge": "−2", "to_charge": "−1", "above_valence_edge_in_hse06_ev": 3.12, "below_conduction_edge_in_hse06_ev": 1.93}], "u_by_charge_in_hse06_ev": {"0": 1.06, "−1": 0.06}, "states_in_hse06": [{"charge": "+1", "unpaired_electrons": 0, "lowest_of_the_charges_tried_at_fermi_levels": "below 3.13 eV", "formation_energy_in_r2scan_ev": 1.19, "correction_included_in_hse06_ev": 0.04, "bonds_of_the_added_Mo": "O at 1.71, O at 1.78, O at 1.82, O at 1.93, O at 1.96 Å", "unpaired_electrons_tried_in_either_method": [0], "starts": {"HSE06": 1, "r²SCAN": 6}, "largest_force_ev_per_angstrom": 0.026, "relaxed_positions_of_atoms_that_moved_over_0.15_angstrom": {"O18": [3.26, 6.75, 10.91], "O59": [1.92, 9.75, 7.24]}}, {"charge": "0", "unpaired_electrons": 1, "carriers": "on or beside the defect", "lowest_of_the_charges_tried_at_fermi_levels": "above 3.13 eV and below 4.20 eV", "formation_energy_in_r2scan_ev": 3.73, "bonds_of_the_added_Mo": "O at 1.70, O at 1.90, O at 1.91, O at 1.96, O at 1.98 Å", "atoms_with_most_spin": [{"atom": "Mo105", "spin": 0.74}], "unpaired_electrons_tried_in_either_method": [1], "starts": {"HSE06": 1, "r²SCAN": 7}, "largest_force_ev_per_angstrom": 0.022}, {"charge": "−1", "unpaired_electrons": 2, "carriers": "on or beside the defect", "lowest_of_the_charges_tried_at_fermi_levels": "above 4.20 eV and below 4.26 eV", "formation_energy_in_r2scan_ev": 7.21, "correction_included_in_hse06_ev": 0.07, "bonds_of_the_added_Mo": "O at 1.83, O at 1.90, O at 1.98, O at 2.00, O at 2.03 Å", "atoms_with_most_spin": [{"atom": "Mo105", "spin": 1.44}], "other_minima": [{"uncorrected_energy_over_this_in_hse06_ev": 0.12, "unpaired_electrons": 0}], "unpaired_electrons_tried_in_either_method": [0, 2], "starts": {"HSE06": 2, "r²SCAN": 11}, "largest_force_ev_per_angstrom": 0.019, "relaxed_positions_of_atoms_that_moved_over_0.15_angstrom": {"O4": [3.66, 0.43, 7.71], "O17": [4.29, 11.99, 4.33], "O34": [2.73, 1.59, 5.47]}}, {"charge": "−2", "unpaired_electrons": 3, "carriers": "on or beside the defect", "lowest_of_the_charges_tried_at_fermi_levels": "above 4.26 eV", "formation_energy_in_r2scan_ev": 10.73, "correction_included_in_hse06_ev": 0.25, "bonds_of_the_added_Mo": "O at 1.99, O at 1.99, O at 2.02, O at 2.04, O at 2.05 Å", "atoms_with_most_spin": [{"atom": "Mo105", "spin": 2.21}], "other_minima": [{"uncorrected_energy_over_this_in_hse06_ev": 0.7, "unpaired_electrons": 1, "carriers": "some trapped elsewhere in the film"}], "unpaired_electrons_tried_in_either_method": [1, 3], "starts": {"HSE06": 2, "r²SCAN": 11}, "largest_force_ev_per_angstrom": 0.037, "relaxed_positions_of_atoms_that_moved_over_0.15_angstrom": {"O2": [6.5, 0.94, 3.19], "O17": [4.27, 11.95, 4.34], "O18": [3.33, 6.56, 11.17], "O19": [7.73, 5.64, 5.37], "O68": [6.3, 3.61, 4.25], "Ta97": [0.71, 8.46, 6.32], "Ta104": [9.52, 6.32, 4.38], "Mo105": [3.11, 10.32, 8.57]}}]}